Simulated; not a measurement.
{"formula": "LaCu2Au", "space_group": "Cmcm", "property": "Bader charges", "method": {"name": "r²SCAN, with Bader's analysis of the density", "program": "our DFT code", "known_error": "In our tests on over 100 crystals, our DFT code's and VASP's mean charges of an element differed by 0.01 e in the median, and by about 0.3 e at most, in perchlorates, where our DFT code's match a calculation with all the electrons."}, "notes": ["A Bader charge is not an oxidation state: in a salt it's usually smaller, and in an alloy it also counts how the atoms share the space.", "Our own script averages the atoms' charges, and gives any maximum of the density on a bond between two like atoms of a non-metal or metalloid to those atoms.", "Electrons between the atoms, as in an electride, count as an atom's unless the density has a maximum there.", "The values leave out spin–orbit coupling."], "values": {"mean_charges_e": {"La": 1.55, "Cu": -0.27, "Au": -1.01}, "mean_basin_volumes_Å3": {"La": 21.0, "Cu": 16.0, "Au": 24.1}}, "structure": {"cell": {"a": 4.505, "b": 10.323, "c": 6.633}, "sites": [["La", "4c", 0, 0.0974, 0.25], ["Cu", "8f", 0, 0.387, 0.0656], ["Au", "4c", 0, 0.8014, 0.25]], "relaxed_in": "r²SCAN", "starting_structure": "a calculated one from the Alexandria database"}, "ground_state": {"method": "r²SCAN", "program": "our DFT code", "energy_above_hull_meV_per_atom": 63, "magnetic_order": "none"}, "run_times": {"this_property": ["Our DFT code, r²SCAN single point with Bader charges (8 atoms, 576 k-points): 42 s on 4 vCPUs (Intel Xeon)."]}}